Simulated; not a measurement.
{"formula": "KNb8O14", "space_group": "Pbam", "property": "electric field gradients and quadrupole couplings", "method": {"name": "r²SCAN", "program": "dft", "known_error": "In our tests on 74 crystals, none a known magnet or with a U, 83 quadrupole couplings lay typically 10% from the measured ones, but small ones can be far off, and in four salts with nearly degenerate d orbitals Fe's Mössbauer splittings were mostly 1.6 to 3 times too large."}, "notes": ["The gradients are for atoms at rest. Vzz is the tensor's principal value of largest size. A coupling is the size of eQVzz/h, for the isotope's tabulated quadrupole moment Q (Stone, IAEA, INDC(NDS)-0833, 2021). A site's number counts its element's sites in the structure's order.", "The gradients are those of the magnetic state, whose order, uneven filling of the orbitals or slight distortion can give a site a gradient or an asymmetry that the structure's symmetry forbids. Where it makes a site's atoms differ, the largest is given. An NQR line leaves out the hyperfine field of that order, which would split it.", "The remaining notes are on the crystal's structure and ground state.", "Without a U, r²SCAN can turn an insulating oxide or halide with moments into a metal.", "r²SCAN can give a metal moments that are too large, or that the real one lacks, and can choose the wrong order."], "caution": "Some of these results are doubtful; see the notes after them.", "structure": {"cell": {"a": 9.353, "b": 10.275, "c": 5.913}, "sites": [["K", "2a", 0, 0, 0], ["Nb", "4g", 0.1211, 0.3331, 0], ["Nb", "4h", 0.1137, 0.8389, 0.5], ["Nb", "8i", 0.1264, 0.5761, 0.2338], ["O", "2b", 0, 0, 0.5], ["O", "2d", 0, 0.5, 0.5], ["O", "4g", 0.2458, 0.157, 0], ["O", "4h", 0.2313, 0.6775, 0.5], ["O", "8i", 0.0056, 0.7517, 0.2503], ["O", "8i", 0.2462, 0.9103, 0.2543]], "relaxed_in": "r²SCAN", "starting_structure": "a calculated one from the Materials Project"}, "values": {"sites": {"K": {"Vzz_1e21_V_per_m2": -0.82, "asymmetry": 0.28, "isotope": "39K", "quadrupole_coupling_size_MHz": 1.2, "highest_NQR_line_MHz": 0.608}, "Nb1": {"Vzz_1e21_V_per_m2": -11.4, "asymmetry": 0.07, "Vzz_axis": "towards a neighbouring O", "isotope": "93Nb", "quadrupole_coupling_size_MHz": 88.0, "highest_NQR_line_MHz": 14.7}, "Nb2": {"Vzz_1e21_V_per_m2": -7.67, "asymmetry": 0.58, "Vzz_axis": "towards a neighbouring O", "isotope": "93Nb", "quadrupole_coupling_size_MHz": 59.3, "highest_NQR_line_MHz": 9.62}, "Nb3": {"Vzz_1e21_V_per_m2": -7.54, "asymmetry": 0.31, "Vzz_axis": "towards a neighbouring O", "isotope": "93Nb", "quadrupole_coupling_size_MHz": 58.3, "highest_NQR_line_MHz": 9.65}, "O1": {"Vzz_1e21_V_per_m2": 0.81, "asymmetry": 0.98, "isotope": "17O", "quadrupole_coupling_size_MHz": 0.501, "highest_NQR_line_MHz": 0.133}, "O2": {"Vzz_1e21_V_per_m2": -2.97, "asymmetry": 0.03, "isotope": "17O", "quadrupole_coupling_size_MHz": 1.84, "highest_NQR_line_MHz": 0.551}, "O3": {"Vzz_1e21_V_per_m2": 1.72, "asymmetry": 0.24, "isotope": "17O", "quadrupole_coupling_size_MHz": 1.07, "highest_NQR_line_MHz": 0.317}, "O4": {"Vzz_1e21_V_per_m2": -3.23, "asymmetry": 0.24, "isotope": "17O", "quadrupole_coupling_size_MHz": 2.0, "highest_NQR_line_MHz": 0.593}, "O5": {"Vzz_1e21_V_per_m2": -1.81, "asymmetry": 0.39, "isotope": "17O", "quadrupole_coupling_size_MHz": 1.12, "highest_NQR_line_MHz": 0.327}, "O6": {"Vzz_1e21_V_per_m2": 1.68, "asymmetry": 0.82, "isotope": "17O", "quadrupole_coupling_size_MHz": 1.04, "highest_NQR_line_MHz": 0.283}}}, "ground_state": {"method": "r²SCAN", "program": "dft", "energy_above_hull_meV_per_atom": 0, "magnetic_order": "ferromagnetic", "kind_of_order_is_decided_in_this_method": false}, "notes_on_the_results": {"notes": ["By Löwdin's projections, Nb1's d orbitals hold 3.55 electrons, and dxy + dx²−y² − (dxz + dyz)/2 − dz² is −0.63, with z along the axis of Vzz; Nb2's d orbitals hold 3.03 electrons, and dxy + dx²−y² − (dxz + dyz)/2 − dz² is −0.09, with z along the axis of Vzz; Nb3's d orbitals hold 3.61 electrons, and dxy + dx²−y² − (dxz + dyz)/2 − dz² is −0.56, with z along the axis of Vzz. These counts move charge from anions to cations, so they compare only between sites with like neighbours, and to about 0.03 electron. A positive imbalance makes Vzz more positive, but uneven p orbitals, which aren't counted, often outweigh it.", "At K, O1, O2, O3, O4, O5 and O6, a coarser mesh of k-points may change the gradient by up to a quarter, or by 0.04 × 10²¹ V/m² where it is small.", "Where the asymmetry is near 1, Vzz's sign and axis say little.", "The remaining notes are on the crystal's structure and ground state.", "The magnetic order is undecided, since the lowest states are too close to rank with confidence."]}, "run_times": {"this_property": ["r²SCAN single point with electric field gradients, 2 runs (46 atoms, spin-polarised): 92 s (90 k-points) and 3.8 min (200 k-points) on 16 vCPUs (Intel Xeon).", "r²SCAN single point (46 atoms, 168 k-points, spin-polarised): 3.5 min on 16 vCPUs (Intel Xeon).", "Together these used 2.3 vCPU-hours."]}}